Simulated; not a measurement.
{"formula": "YAl2Sn2", "space_group": "Cmcm", "property": "orbital make-up of the electronic states", "method": {"name": "r²SCAN, with Löwdin's projections of the states", "program": "our DFT code", "known_error": "In our tests on 61 crystals, our DFT code and VASP agreed within 0.05 eV on a centre and 1 point on a share nine times in ten, but another choice of orbitals often changes a share by 10 to 60% of itself, and typically moves a centre by 0.1 eV, or by 0.3 for an early metal's d and 0.7 for a metal's p."}, "notes": ["Our DFT code projects the states on free atoms' orbitals, made orthogonal by Löwdin's method, and our own script averages over energy, so counts and shares are approximate.", "A shell's centre is the mean energy of the middle 80% of its filled states, over all its element's atoms, and its marks are the means around their 10% and 90% points. Its count includes its share of the bonds, so a formally empty shell has one too.", "Energies are from the Fermi level, and states are counted down to −17 eV. A shell may have gaps between its marks, so its centre is a mean and needn't be a level. Weight in a distant band can pull a mark far out, and the centre too.", "Densities of states are of both spins, and are converged to about 5%, except beside narrow peaks and in dips. Those at the Fermi level are averaged over about 0.1 eV, so beside a steep edge they take in its tail.", "The rest of the states lies in shells that aren't named, such as most elements' outer s, or in no orbital, as between the atoms. Most metals' empty p shells aren't projected on, so their neighbours' counts and shares take in part of that weight.", "The d shell of Y is wide enough to take in part of the neighbours' states, so its weight in the filled states and at the Fermi level can be too high.", "These states are calculated without spin–orbit coupling, which would split Sn 5p."], "structure": {"cell": {"a": 4.364, "b": 23.136, "c": 4.391}, "sites": [["Y", "4c", 0, 0.1417, 0.25], ["Al", "4c", 0, 0.5377, 0.25], ["Al", "4c", 0, 0.9652, 0.25], ["Sn", "4c", 0, 0.3755, 0.25], ["Sn", "4c", 0, 0.7499, 0.25]], "relaxed_in": "r²SCAN", "starting_structure": "a calculated one from the Alexandria database"}, "values": {"filled_shells": {"Y 4d": {"electrons_per_atom": 2.4, "centre_eV": -2.66, "lower_mark_eV": -7.1, "upper_mark_eV": -0.5}, "Al 3p": {"electrons_per_atom": 2.0, "centre_eV": -4.31, "lower_mark_eV": -8.9, "upper_mark_eV": -1.0}, "Sn 5s": {"electrons_per_atom": 1.4, "centre_eV": -7.31, "lower_mark_eV": -9.9, "upper_mark_eV": -2.7}, "Sn 5p": {"electrons_per_atom": 2.6, "centre_eV": -3.07, "lower_mark_eV": -7.2, "upper_mark_eV": -0.7}}, "states_at_the_fermi_level_per_eV_per_atom": 0.43, "mean_states_per_eV_per_atom_in_ranges_from_the_fermi_level": {"−1.5 to 0 eV": 0.41, "−0.3 to 0 eV": 0.45, "0 to 0.3 eV": 0.44, "0 to 1.5 eV": 0.53}, "shares_at_the_fermi_level_percent": {"Sn 5p": 34, "Y 4d": 23, "Al 3p": 18, "Sn 5s": 6, "the rest": 19}, "states_at_the_fermi_level_per_eV_per_atom_of_its_element": {"Y 4d": 0.49, "Al 3p": 0.19, "Sn 5s": 0.067, "Sn 5p": 0.37}}, "ground_state": {"method": "r²SCAN", "program": "our DFT code", "energy_above_hull_meV_per_atom": 95, "magnetic_order": "none"}, "notes_on_the_results": {"notes": ["Within 1.5 eV of the Fermi level the density of states, per eV and atom and averaged over about 0.1 eV, is highest (0.64) at +0.90 eV. Within 1.5 eV of the Fermi level it is lowest (0.32) at −0.85 eV."]}, "run_times": {"this_property": ["Our DFT code, r²SCAN single point with density of states (10 atoms, 8×8×8 k-mesh, 15×15×15 k-mesh for the density of states): 36 s on 16 vCPUs (AMD EPYC)."]}}